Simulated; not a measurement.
{"formula": "Sr12MgAu5", "space_group": "Immm", "property": "electric field gradients and quadrupole couplings", "method": {"name": "r²SCAN", "program": "dft", "known_error": "These runs use the DFT code's usual PAW data, as the ground state did."}, "notes": ["The gradients are for atoms at rest. Vzz is the tensor's principal value of largest size. A coupling is the size of eQVzz/h, for the isotope's tabulated quadrupole moment Q (Stone, IAEA, INDC(NDS)-0833, 2021). A site's number counts its element's sites in the structure's order.", "Spin–orbit coupling is left out, which can move the gradients at and beside Au. In our tests it moved some heavy elements' by next to nothing, and Bi's in Bi₂Se₃ by over half.", "The gradients are those of the magnetic state, whose order, uneven filling of the orbitals or slight distortion can give a site a gradient or an asymmetry that the structure's symmetry forbids. Where it makes a site's atoms differ, the largest is given. An NQR line leaves out the hyperfine field of that order, which would split it.", "The remaining notes are on the crystal's structure and ground state.", "r²SCAN can give a metal moments that are too large, or that the real one lacks, and can choose the wrong order."], "caution": "Some of these results are doubtful; see the notes after them.", "structure": {"cell": {"a": 10.397, "b": 11.111, "c": 11.772}, "sites": [["Sr", "8l", 0, 0.1837, 0.2756], ["Sr", "8m", 0.3154, 0, 0.1635], ["Sr", "8n", 0.2133, 0.3262, 0], ["Mg", "2a", 0, 0, 0], ["Au", "2c", 0.5, 0.5, 0], ["Au", "4h", 0, 0.3376, 0.5], ["Au", "4j", 0.5, 0, 0.3745]], "relaxed_in": "r²SCAN", "starting_structure": "a calculated one from the Alexandria database"}, "values": {"sites": {"Sr1": {"Vzz_1e21_V_per_m2": 3.2, "asymmetry": 0.68, "isotope": "87Sr", "quadrupole_coupling_size_MHz": 23.6, "highest_NQR_line_MHz": 3.78}, "Sr2": {"Vzz_1e21_V_per_m2": -0.97, "asymmetry": 0.39, "isotope": "87Sr", "quadrupole_coupling_size_MHz": 7.14, "highest_NQR_line_MHz": 1.17}, "Sr3": {"Vzz_1e21_V_per_m2": -3.71, "asymmetry": 0.21, "isotope": "87Sr", "quadrupole_coupling_size_MHz": 27.3, "highest_NQR_line_MHz": 4.54}, "Mg": {"Vzz_1e21_V_per_m2": -0.35, "asymmetry": 0.79, "isotope": "25Mg", "quadrupole_coupling_size_MHz": 1.68, "highest_NQR_line_MHz": 0.46}, "Au1": {"Vzz_1e21_V_per_m2": -12.3, "asymmetry": 0.08, "Vzz_axis": "along a", "isotope": "197Au", "quadrupole_coupling_size_MHz": 162, "highest_NQR_line_MHz": 81.3}, "Au2": {"Vzz_1e21_V_per_m2": -11.4, "asymmetry": 0.39, "Vzz_axis": "along a", "isotope": "197Au", "quadrupole_coupling_size_MHz": 151, "highest_NQR_line_MHz": 77.6}, "Au3": {"Vzz_1e21_V_per_m2": 10.7, "asymmetry": 0.64, "Vzz_axis": "along a", "isotope": "197Au", "quadrupole_coupling_size_MHz": 141, "highest_NQR_line_MHz": 75.1}}}, "ground_state": {"method": "r²SCAN", "program": "dft", "energy_above_hull_meV_per_atom": 44, "magnetic_order": "ferromagnetic", "kind_of_order_is_decided_in_this_method": false}, "notes_on_the_results": {"notes": ["The gradient at Au1, Au2 and Au3 is less sure than the known error says. Those of linear gold(I) were 11 to 38% too small, and those of square-planar gold(III) up to 1.9 mm/s off, most of all where the measured one is near zero.", "At Sr1, Sr2, Sr3 and Mg, a coarser mesh of k-points may change the gradient by up to a quarter, or by 0.04 × 10²¹ V/m² where it is small.", "The remaining notes are on the crystal's structure and ground state.", "The magnetic order is undecided, since no order with opposed spins was tried."]}, "run_times": {"this_property": ["r²SCAN single point with electric field gradients (18 atoms, 288 k-points, spin-polarised): 3.5 min on 16 vCPUs (Intel Xeon).", "r²SCAN single point with electric field gradients on a coarser k-mesh as a check (18 atoms, 5×5×5 k-mesh, spin-polarised): 92 s on 16 vCPUs (Intel Xeon).", "Together these used 80 vCPU-minutes."]}}